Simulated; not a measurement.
{"formula": "MgTaMoO6", "space_group": "P4_2nm", "property": "electric field gradients and quadrupole couplings", "method": {"name": "r²SCAN+U (U = 2.7 eV on Mo)", "program": "dft", "known_error": "In our tests on 74 crystals, none a known magnet or with a U, 83 quadrupole couplings lay typically 10% from the measured ones, but small ones can be far off, and in four salts with nearly degenerate d orbitals Fe's Mössbauer splittings were mostly 1.6 to 3 times too large."}, "notes": ["The gradients are for atoms at rest. Vzz is the tensor's principal value of largest size. A coupling is the size of eQVzz/h, for the isotope's tabulated quadrupole moment Q (Stone, IAEA, INDC(NDS)-0833, 2021). A site's number counts its element's sites in the structure's order.", "Spin–orbit coupling is left out, which can move the gradients at and beside Ta. In our tests it moved some heavy elements' by next to nothing, and Bi's in Bi₂Se₃ by over half.", "The gradients are those of the magnetic state, whose order, uneven filling of the orbitals or slight distortion can give a site a gradient or an asymmetry that the structure's symmetry forbids. Where it makes a site's atoms differ, the largest is given. An NQR line leaves out the hyperfine field of that order, which would split it.", "The remaining notes are on the crystal's structure and ground state.", "The gap in r²SCAN+U may be too narrow, but a U on Mo or W can also open a gap in a crystal that is really a metal.", "r²SCAN+U can choose the wrong magnetic order, or give one to a crystal that really has none.", "A U can give moments to a compound with one d electron that really has none, as it does the metal SrVO₃, and VO₂, whose ions really pair."], "caution": "Some of these results are doubtful; see the notes after them.", "values": {"sites": {"Mg": {"Vzz_1e21_V_per_m2": -1.28, "asymmetry": 0.5, "Vzz_axis": "at right angles to c (towards a neighbouring O)", "isotope": "25Mg", "quadrupole_coupling_size_MHz": 6.14, "highest_NQR_line_MHz": 1.76}, "Ta": {"Vzz_1e21_V_per_m2": 22.2, "asymmetry": 0.72, "isotope": "181Ta", "quadrupole_coupling_size_MHz": 1700, "highest_NQR_line_MHz": 344}, "Mo": {"Vzz_1e21_V_per_m2": 4.6, "asymmetry": 0.45, "isotope": "95Mo", "quadrupole_coupling_size_MHz": 2.45, "highest_NQR_line_MHz": 0.709}, "O1": {"Vzz_1e21_V_per_m2": 3.2, "asymmetry": 0.0, "isotope": "17O", "quadrupole_coupling_size_MHz": 1.98, "highest_NQR_line_MHz": 0.595}, "O2": {"Vzz_1e21_V_per_m2": 3.18, "asymmetry": 0.29, "isotope": "17O", "quadrupole_coupling_size_MHz": 1.97, "highest_NQR_line_MHz": 0.581}, "O3": {"Vzz_1e21_V_per_m2": -2.14, "asymmetry": 0.81, "isotope": "17O", "quadrupole_coupling_size_MHz": 1.33, "highest_NQR_line_MHz": 0.362}}}, "structure": {"cell": {"a": 4.656, "c": 9.31}, "sites": [["Mg", "2a", 0, 0, 0], ["Ta", "2a", 0, 0, 0.3402], ["Mo", "2a", 0, 0, 0.6684], ["O", "4c", 0.1922, 0.1922, 0.4992], ["O", "4c", 0.2029, 0.2029, 0.8272], ["O", "4c", 0.2103, 0.2103, 0.1762]], "relaxed_in": "r²SCAN+U (U = 2.7 eV on Mo)", "starting_structure": "a calculated one from the Alexandria database"}, "ground_state": {"method": "r²SCAN+U", "program": "dft", "energy_above_hull_meV_per_atom": 43, "magnetic_order": "ferromagnetic", "kind_of_order_is_decided_in_this_method": false}, "notes_on_the_results": {"notes": ["Where the asymmetry is near 1, Vzz's sign and axis say little.", "The remaining notes are on the crystal's structure and ground state.", "The magnetic order is undecided, since the lowest states are too close to rank with confidence.", "The gap depends on the order: in r²SCAN+U and on the same k-points, another state, with opposed spins and no net moment, has a gap that is 0.17 eV wider.", "The electrons with a U may settle in several states, and this is the lowest that a search found in this cell."]}, "run_times": {"this_property": ["r²SCAN+U single point with electric field gradients (18 atoms, 196 k-points, spin-polarised): 37 s on 4 vCPUs (AMD EPYC)."]}}